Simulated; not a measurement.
{"formula": "CuSeO4", "space_group": "Pnma", "property": "magnetic ground state among collinear orders", "method": {"name": "r²SCAN", "program": "dft", "known_error": "On insulators without a U in our tests, it told rightly whether a magnet has a net moment or is an antiferromagnet in 124 of 135, missed measured ordered moments by 0.4 μB on average, and gave an order to 9 of 22 that really have none. Its competing phases and elements may have used one too. Put on one zero, their energies agreed within 0.13 meV per atom in nine of ten, but about one magnetic run in fifty ended in another state."}, "notes": ["The moments are spins alone, and a site's is that within a sphere whose radius is about 0.4 of its atom's shortest bond.", "A label such as O3 counts that element's sites, in the structure's order."], "caution": "Some of these results are doubtful; see the notes after them.", "values": {"magnetic_order": "antiferromagnetic", "kind_of_order_is_decided_in_this_method": true, "net_moment_μB_per_formula_unit": 0.0, "site_moments_μB": {"Cu": [0.69, -0.69], "O3": [0.04, -0.04]}, "list_of_orders": [{"order": "the ground state's order (spins opposed in all of the Cu–Cu pairs at 3.36 Å, none at 4.99 Å and none at 5.07 Å)", "energy_meV_per_magnetic_atom": -11.3}, {"order": "spins opposed in all of the Cu–Cu pairs at 3.36 Å, all at 4.99 Å and half at 5.07 Å", "energy_meV_per_magnetic_atom": -9.8}, {"order": "spins opposed in half of the Cu–Cu pairs at 3.36 Å, all at 4.99 Å and half at 5.07 Å", "energy_meV_per_magnetic_atom": -9.4}, {"order": "spins opposed in none of the Cu–Cu pairs at 3.36 Å, none at 4.99 Å and all at 5.07 Å", "energy_meV_per_magnetic_atom": -7.5}, {"order": "parallel spins", "energy_meV_per_magnetic_atom": 0}]}, "structure": {"cell": {"a": 8.811, "b": 6.752, "c": 5.002}, "sites": [["Cu", "4a", 0, 0, 0], ["Se", "4c", 0.1848, 0.25, 0.4473], ["O", "4c", 0.1267, 0.25, 0.7553], ["O", "4c", 0.3773, 0.25, 0.4209], ["O", "8d", 0.1323, 0.0444, 0.2959]], "relaxed_in": "r²SCAN", "starting_structure": "a calculated one from the Materials Project"}, "measured": ["The measured magnetic order is antiferromagnetic, in a collinear A-type pattern, at 7.2 K, by neutron diffraction, on a powder (Scharenberg and Will, Le Journal de Physique Colloques, 1971).", "The measured ordered moment of its Cu atoms is 0.9 ± 0.1 μB, at 7.2 K, by neutron diffraction, on a powder (Scharenberg and Will, Le Journal de Physique Colloques, 1971).", "A real order can be non-collinear, or repeat over a longer distance than any of the few arrangements that are calculated.", "An ordered moment that is measured by neutrons includes the orbital part, and in an antiferromagnet is lowered by zero-point fluctuations of the spins, while a calculated one is the spin within a sphere."], "ground_state": {"method": "r²SCAN", "program": "dft", "energy_above_hull_meV_per_atom": 0}, "notes_on_the_results": {"notes": ["By their coarse meshes of k-points, the list's energies can be several meV off.", "Spins are opposed in all of the Cu–Cu pairs at 3.38 Å. The spins form alternating (010) layers, 3.4 Å apart.", "This is the lowest state found from 16 collinear starts. The list's distances and energies, per Cu, are from rougher runs with fewer k-points, on the structure relaxed from parallel spins. With the two compared states relaxed and with the full k-points, this state lies 12.3 meV per Cu below parallel spins. The list leaves out further states, from −6.7 up.", "Without a U, the gap in r²SCAN of a compound with moments on an open d shell can be several times too narrow."]}}